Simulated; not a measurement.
{"series": "Films of Ni3Sn (space group P6_3/mmc) with diffuse faces", "what_changes": "the face and the current's direction", "about": "These values are gathered from the members' own records, and the series may have further members that aren't given here. A pair of members is compared in the methods that have both. The methods disagree on it if two put it in opposite orders, each by more than any stated margin, and it's otherwise too close to tell if one is within that margin. Signs are counted likewise. A percentage is null where the mean size is within the margin. Agreement between methods doesn't show that they're right.", "quantities": [{"quantity": "the resistivity at 10 nm and 295 K, in µΩ cm", "methods_and_checks": ["Plane-wave PAW DFT, on perfect crystals, each at its functional's own 0 K lattice. Each film or square line is a flawless single crystal at 295 K, with the bulk's bands, and with walls that are assumed to scatter every electron diffusely. Grain boundaries, liners, surface states and confinement are left out, so the narrowest widths only show that model's limit. It's solved in the relaxation-time approximation, in which each state takes the transport time of the nearest patch of the Fermi surface in the bulk's full Boltzmann solution for scattering by phonons. A mean is over 192 evenly spread orientations, as for long grains in series. This model passed its lab check on elemental metals' films. With diffuse faces the main method differed from 16 measured rises in resistivity of thin single-crystal films, of 6 elemental metals and nearly all from one laboratory, by 39% on average (12 too low), where our limit for passing is 50%, and gave about half of the one magnet's. It differed from 12 less certain values by a factor of 1.5 on average. An earlier study of this model missed a stricter limit on more films. Lines are unchecked. No compound has a firm check. The indices count a conventional cell whose a, b and c are 5.24, 5.24 and 4.21 Å."], "members": [{"member": "(0001), with the current along [11-20]", "r²SCAN": 31.9, "PBEsol": 31.2, "RPBE": 36.6, "r²SCAN with spin–orbit coupling": 32.1}, {"member": "(0001), with the current at right angles to [11-20]", "r²SCAN": 31.9, "PBEsol": 31.2, "RPBE": 36.6, "r²SCAN with spin–orbit coupling": 32.1}, {"member": "(10-10), with the current along [0001]", "r²SCAN": 9.55, "PBEsol": 8.88, "RPBE": 10.3, "r²SCAN with spin–orbit coupling": 9.85}, {"member": "(10-10), with the current at right angles to [0001]", "r²SCAN": 24.4, "PBEsol": 23.4, "RPBE": 27.4, "r²SCAN with spin–orbit coupling": 25.1}, {"member": "(11-20), with the current along [0001]", "r²SCAN": 9.86, "PBEsol": 9.18, "RPBE": 10.6, "r²SCAN with spin–orbit coupling": 10.2}, {"member": "(11-20), with the current at right angles to [0001]", "r²SCAN": 27.2, "PBEsol": 26.2, "RPBE": 30.3, "r²SCAN with spin–orbit coupling": 27.9}, {"member": "(10-11), with the current along [-12-10]", "r²SCAN": 29.2, "PBEsol": 28.3, "RPBE": 33.0, "r²SCAN with spin–orbit coupling": 29.7}, {"member": "(10-11), with the current at right angles to [-12-10]", "r²SCAN": 19.6, "PBEsol": 18.8, "RPBE": 21.6, "r²SCAN with spin–orbit coupling": 20.4}], "agreement": {"margin": 0.2, "all methods": {"on_each_member's_sign": {"agree": 8, "disagree": 0}, "on_each_pair's_order": {"agree": 27, "disagree": 0, "too_close_to_tell": 1}}, "PBEsol against r²SCAN": {"on_each_member's_sign": {"agree": 8, "disagree": 0}, "on_each_pair's_order": {"agree": 27, "disagree": 0, "too_close_to_tell": 1}, "mean_difference": -0.806, "mean_absolute_difference_as_percent_of_the_mean_size": 3.5, "mean_absolute_difference_in_changes_between_members_as_percent_of_their_mean_size": 1.5}, "RPBE against r²SCAN": {"on_each_member's_sign": {"agree": 8, "disagree": 0}, "on_each_pair's_order": {"agree": 27, "disagree": 0, "too_close_to_tell": 1}, "mean_difference": 2.85, "mean_absolute_difference_as_percent_of_the_mean_size": 12.4, "mean_absolute_difference_in_changes_between_members_as_percent_of_their_mean_size": 17.8}, "r²SCAN with spin–orbit coupling against r²SCAN": {"on_each_member's_sign": {"agree": 8, "disagree": 0}, "on_each_pair's_order": {"agree": 27, "disagree": 0, "too_close_to_tell": 1}, "mean_difference": 0.468, "mean_absolute_difference_as_percent_of_the_mean_size": 2.0, "mean_absolute_difference_in_changes_between_members_as_percent_of_their_mean_size": 2.7}}}]}